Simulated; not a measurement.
{"formula": "Pd8AsS2", "space_group": "C2/m", "property": "optical response and colour of a metal", "method": {"name": "r²SCAN", "program": "dft", "known_error": "In our tests on 21 metals, its reflectance near 633 nm missed the measured one by 4 percentage points in the median, but by 19 to 28 in copper, TiN and AuAl₂, and in an earlier test by 38 in VN."}, "notes": ["The spectrum is that of independent particles, without local fields or spin–orbit coupling. The free electrons' damping isn't calculated, but taken as 0.1 eV. The transitions between bands are smeared by 0.1 eV, and their lifetimes, which would smooth peaks and dips, are left out.", "A reflectance is a flat surface's at normal incidence, and the colour is that of its mirror reflection in daylight. They and ε are means over polarisations. The film is free-standing and has that mean ε, and the sunlight is AM1.5G. The sphere is far smaller than the wavelength, and a value for a range is a mean over photon energy.", "The lowest plasmon is taken as the first energy at which ε₁ rises through zero with an ε₂ under 2, or under 5 if that zero is sharp."], "structure": {"cell": {"a": 14.327, "b": 4.17, "c": 6.186, "beta": 114.98}, "sites": [["Pd", "4i", 0.089, 0, 0.4615], ["Pd", "4i", 0.1825, 0, 0.9955], ["Pd", "4i", 0.3122, 0, 0.6804], ["Pd", "4i", 0.4608, 0, 0.1763], ["As", "2a", 0, 0, 0], ["S", "4i", 0.3364, 0, 0.3349]], "relaxed_in": "r²SCAN", "starting_structure": "a calculated one from the Alexandria database"}, "values": {"unscreened_plasma_energy_of_free_electrons_eV": 3.06, "least_unscreened_plasma_energy_over_polarisations_eV": 2.29, "polarisation_of_plasmon_and_onset": "in the direction in which the crystal conducts best", "lowest_plasmon_eV": null, "interband_onset_eV": null, "reflectance_percent": {"450 nm": 45, "550 nm": 48, "633 nm": 49, "650 nm": 51}, "permittivity_at_633_nm": {"ε1": 0.19, "ε2": 15}, "interband_ε2": {"0.5 eV": 60, "0.75 eV": 38, "1 eV": 35, "1.25 eV": 31, "1.5 eV": 24, "2 eV": 15, "3 eV": 13, "5 eV": 6.5}, "colour_CIELAB": {"L*": 75, "a*": 0, "b*": 3, "C*": 3}, "sunlight_absorbed_by_an_opaque_piece_percent": 45, "daylight_through_a_10_nm_film_percent": 30, "width_of_hyperbolic_range_eV": 0.0, "absorption_of_a_small_sphere_in_water_um2_per_um3": {"400 to 700 nm": 17, "700 to 1350 nm": 5.4}, "mean_interband_ε2_from_800_to_2500_nm": 36}, "ground_state": {"method": "r²SCAN", "program": "dft", "energy_above_hull_meV_per_atom": 110, "magnetic_order": "none"}, "notes_on_the_results": {"notes": ["The free electrons' plasma energy is 3.06 eV (3.7 at 9° from c, 3.0 along b and 2.3 nearly perpendicular to the bc plane). The plasmon is given for light polarised in the direction in which the crystal conducts best. That polarisation's ε₁ first rises through zero at 2.29 eV, but with an ε₂ of 13 that is too damped to count as a plasmon. That polarisation has no plasmon up to 24 eV.", "For light polarised in the direction in which the crystal conducts best, the ε₂ of the transitions between bands is already over 1 at 0.3 eV, the lowest energy that is looked at, so no onset is given.", "At 633 nm, by axis, ε is −3.2 + 14i at 8° from c, 0.74 + 15i along b and 3.1 + 16i nearly perpendicular to the bc plane. Depending on the polarisation, the reflectance runs from 47 to 53%, a contrast of 6 points.", "The absorption of a small sphere of it in water has no strong, clear peak between 0.5 and 5 eV, but rises to 67 μm² per μm³ by 5 eV. The sphere's plasmon needs ε₁ near −3.5 and a small ε₂.", "From 0.34 eV to 2.34 eV, ε₁ is negative for one polarisation and positive for another, and that is the widest of several such stretches. But to count as hyperbolic it has to be larger in size than ε₂ in both, and no such range is 0.05 eV wide. Within that stretch it comes nearest at 0.70 eV, where ε is −17 + 53i at 3° from c and 10 + 32i nearly perpendicular to the bc plane."]}, "run_times": {"this_property": ["r²SCAN single point with independent-particle optics (11 atoms, 384 k-points, 179 bands, k·p interpolation between the k-points): 1.9 min on 16 vCPUs (Intel Xeon)."]}}